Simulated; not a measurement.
{"formula": "Cu3GeSeS3", "space_group": "Cm", "property": "plasma frequency and Fermi velocity", "method": {"name": "r²SCAN", "program": "The DFT code and BoltzTraP2 26.3.1", "known_error": "In our tests on 28 metals, its plasma frequencies missed the measured ones by 13% in the median and were mostly too high, most of all in the magnets Fe and FeSn, at 1.7 and 2.6 times the measured."}, "notes": ["BoltzTraP2 interpolated the bands from 380 irreducible k-points. The sums over the Fermi surface are at 300 K, without spin–orbit coupling. The plasma frequency is Drude's, unscreened. All electrons are taken to have one mean free path λ, which isn't calculated. Correlations that make electrons heavier are left out."], "values": {"plasma_frequency_eV": 2.88, "rms_fermi_velocity_1e5_m_per_s": 3.14, "resistivity_times_mean_free_path_1e-16_ohm_m2": 20.6, "lowest_plasma_frequency_eV": 2.75, "highest_plasma_frequency_eV": 3.06, "resistivity_times_mean_free_path_along_best_axis_1e-16_ohm_m2": 17.9, "resistivity_times_mean_free_path_along_worst_axis_1e-16_ohm_m2": 22.8}, "structure": {"cell": {"a": 7.524, "b": 7.448, "c": 6.519, "beta": 125.09}, "sites": [["Cu", "2a", 0, 0, 0], ["Cu", "4b", 0.0021, 0.2642, 0.5233], ["Ge", "2a", 0.4896, 0, 0.0088], ["Se", "2a", 0.8769, 0, 0.2682], ["S", "2a", 0.3692, 0, 0.2575], ["S", "4b", 0.3702, 0.247, 0.7601]], "relaxed_in": "r²SCAN", "starting_structure": "a calculated one from the Open Quantum Materials Database"}, "ground_state": {"method": "r²SCAN", "program": "dft", "energy_above_hull_meV_per_atom": 3, "magnetic_order": "none"}, "notes_on_the_results": {"notes": ["The plasma frequency is 3.06 eV along b, 2.81 at 8° from the normal to the ab plane and 2.75 at 8° from a, with a root mean square of 2.88. On their own k-mesh, these sums have 0.60 states per eV and atom at the Fermi level.", "The resistivity times λ is 17.9 × 10⁻¹⁶ Ω m² along b, 22.0 at 6° from c and 22.8 at 6° from the normal to the bc plane, with a harmonic mean of 20.6."]}, "run_times": {"this_property": ["r²SCAN single point with band energies, 3 runs (8 atoms, 288 k-points): from 15 s (bands at 138 k-points) to 20 s (bands at 320 k-points) on 16 vCPUs (AMD EPYC), summing to 52 s.", "BoltzTraP2, band interpolation and Boltzmann transport, 2 runs (8 atoms, 3 bands): 2 s (380 irreducible k-points) and 3 s (138 irreducible k-points) on 4 vCPUs (AMD EPYC).", "Together these used 14 vCPU-minutes."]}}